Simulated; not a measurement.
{"formula": "SrIn2Bi2", "space_group": "Cmcm", "property": "electric field gradients and quadrupole couplings", "method": {"name": "r²SCAN+rVV10", "program": "dft", "known_error": "In our tests on 74 crystals, 83 quadrupole couplings of various elements lay typically 10% from the measured ones, and within 25% four times in five, though small ones can be far off."}, "notes": ["The gradients are for atoms at rest. Vzz is the tensor's principal value of largest size. A coupling is the size of eQVzz/h, for the isotope's tabulated quadrupole moment Q (Stone, IAEA, INDC(NDS)-0833, 2021, and for Bi arXiv:2503.19488). A site's number counts its element's sites in the structure's order. The gradients are calculated with harder PAW data than usual, which can change the gradients at elements other than Bi by about a tenth.", "Spin–orbit coupling is left out, which can move the gradients at and beside In and Bi. In our tests it moved some heavy elements' by next to nothing, and Bi's in Bi₂Se₃ by over half.", "At Sr, In1 and In2, a coarser mesh of k-points may change the gradient by up to a quarter, or by 0.04 × 10²¹ V/m² where it is small."], "caution": "Some of these results are doubtful; see the notes after them.", "values": {"sites": {"Sr": {"Vzz_1e21_V_per_m2": 1.97, "asymmetry": 0.35, "isotope": "87Sr", "quadrupole_coupling_size_MHz": 14.5, "highest_NQR_line_MHz": 2.39}, "In1": {"Vzz_1e21_V_per_m2": -3.17, "asymmetry": 0.94, "isotope": "115In", "quadrupole_coupling_size_MHz": 59.1, "highest_NQR_line_MHz": 9.1}, "In2": {"Vzz_1e21_V_per_m2": -0.71, "asymmetry": 0.52, "isotope": "115In", "quadrupole_coupling_size_MHz": 13.2, "highest_NQR_line_MHz": 2.15}, "Bi1": {"Vzz_1e21_V_per_m2": 60.5, "asymmetry": 0.3, "Vzz_axis": "along b", "isotope": "209Bi", "quadrupole_coupling_size_MHz": 618, "highest_NQR_line_MHz": 102}, "Bi2": {"Vzz_1e21_V_per_m2": -87.8, "asymmetry": 0.0, "Vzz_axis": "along b", "isotope": "209Bi", "quadrupole_coupling_size_MHz": 896, "highest_NQR_line_MHz": 149}}}, "structure": {"cell": {"a": 4.655, "b": 28.782, "c": 4.616}, "sites": [["Sr", "4c", 0, 0.1564, 0.25], ["In", "4c", 0, 0.5442, 0.25], ["In", "4c", 0, 0.9595, 0.25], ["Bi", "4c", 0, 0.3785, 0.25], ["Bi", "4c", 0, 0.7488, 0.25]], "relaxed_in": "r²SCAN+rVV10", "starting_structure": "a calculated one from the Alexandria database"}, "ground_state": {"method": "r²SCAN+rVV10", "program": "dft", "energy_above_hull_meV_per_atom": 89, "magnetic_order": "none"}, "notes_on_the_results": {"notes": ["By Löwdin's projections, Bi1's p orbital along the axis of Vzz holds 0.98 electrons, and the two across it 1.21 each on average; Bi2's p orbital along the axis of Vzz holds 1.38 electrons, and the two across it 0.97 each on average. These counts move charge from anions to cations, so they compare only between sites with like neighbours, and to about 0.03 electron. In our tests such counts followed large changes of a gradient, but not always those of about 10%.", "Where the asymmetry is near 1, Vzz's sign and axis say little.", "The remaining notes are on the crystal's structure and ground state.", "The crystal lies 89 meV per atom above another structure of this formula, one built by analogy with a form of SrIn₂As₂, in space group P6_3/mmc."]}, "run_times": {"this_property": ["r²SCAN+rVV10 single point with electric field gradients, 2 runs (10 atoms, 800 eV cutoff): 49 s (630 k-points) and 87 s (1,248 k-points) on 16 vCPUs (AMD EPYC).", "r²SCAN+rVV10 single point (10 atoms, 288 k-points): 17 s on 16 vCPUs (Intel Xeon).", "Together these used 41 vCPU-minutes."]}}